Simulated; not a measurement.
{"series": "Guests put into the same voids of amorphous Ta₄N, in which only the guest changes", "guest": "Rh", "host": "amorphous Ta₄N", "what": "One extra Rh atom, put in turn into each cell's roomiest void and the roomiest that lies 4.5 Å or more from that, and the lowest way that was found out of the place in which it comes to rest. That can be the site of a host atom, which it has pushed away. These are single hops, often uphill or with neighbours moving too, and not a path across the film.", "method": "Plane-wave PAW DFT in our DFT code, in neutral cells at the host's own lattice, with a Gaussian smearing of 0.1 eV and no vibrational terms. r²SCAN relaxed the atoms to about 0.025 eV/Å, and ran climbing-image elastic bands to 0.06, at the one k-point (¼, ¼, ¼) and without the program's default test that a top has only one unstable direction. Its energies are single points with a search for lower electronic states, on a shifted 2×2×2 mesh, with a smooth cutoff centred on 510 eV, and are extrapolated to no smearing. PBEsol and RPBE have the same structures, scaled to the host's volume in that functional, with no relaxation or search of their own, so a very low barrier can come out negative. They start from r²SCAN's state, or for a foreign guest from V to Ni afresh, with a moment on it.", "search": "The learned potential PET-MAD-S 1.6 let the guest fall, up to six times, to any lower state that it found within 2 Å or behind a barrier under 0.3 eV. It then pulled it in up to 16 directions until it rested in a well 2 Å or more away, and relaxed up to six of those paths. r²SCAN ran up to four of the lowest. From r²SCAN's start, another learned potential then made bands to up to 32 points around the guest, and r²SCAN ran up to three of the lowest. Where r²SCAN met a lower start, both searches proposed again from there, for up to six rounds in all. r²SCAN's lowest band from the last start that moves the guest 1.8 Å or more is given, with any that ends in a well preferred. In 2 of the voids a like guest's result pointed to a much lower path or site, so its path, or its whole structure with this guest in its place, was tried too, with more rounds from any lower start. ", "definitions": "The solution energy is the cell's with the guest, less the host's and that of an atom of the guest's element. Where the host relaxed to a lower state once the guest was taken out, that state is the reference (host_settled_by_eV). The barrier is the path's top over its start, and the top over the element is the sum of those two. Any settling of the glass along the path counts in its top and end. An element's reference is its crystal, relaxed in each functional: face-centred cubic Rh. A rate is (kT/h) exp(−barrier/kT), with that prefactor assumed, for a guest that is already at the start. It ignores the hop back, and so is no rate of diffusion. Neighbours lie within 0.45 Å of the sum of the two covalent radii. Charges and volumes are Bader's, and are null where the program warned of unstable basins at or beside the guest, and for Be, whose charges proved erratic. Moments are Hirshfeld's, and in a host that is otherwise no magnet a small one on the cell alone may be an artefact. atoms_near lists those within 3.6 Å of the guest, by their x, y and z from it in Å. band is at the one k-point, and gives each image's distance of the guest from its start in Å, and its energy in eV. Of the other bands, an unfinished one was usually stopped as too high, so its top is no saddle, and one to no well ends under 0.05 eV below its top. band's_warnings are the program's own codes. estimated_change_at_a_relaxed_volume_eV comes from the pressures and the bulk modulus, and isn't included in any value.", "lab_check": "This missed its check. It rests on three loose measurements of Cu's activation energy, with a mark of 25% on average. The last probably includes the energy of solution, and our mean top over the element is 58% under it. We found no value that we could use for amorphous Ta–N, Ta–Si–N, Ti–Si–N, W–N or a carbide. In 32 scored cases in metallic glasses the same barrier was on average 53% off, and too low in all. So these single hops' barriers and rates shouldn't be taken for those of long-range diffusion. No solution energy was checked.", "known_errors": "Sites differ, so in nitrides and carbides a case's mean solution energy has a standard error of about 0.24 eV (34% of its typical size), and its mean barrier one of 0.23 eV (18%). In other hosts those are 0.16 eV (26%) and 0.18 eV (16%). A missed path leaves a barrier too high, and a missed site leaves a solution energy too high and usually its barrier too low. A settling of the glass that no run exposed counts as binding, and leaves a solution energy too low. The later rounds of the search lowered the first round's top by over 0.1 eV in 161 of 791 voids. In 5% of hops the motion across the top is chiefly the host's, so the barrier of the guest's own step may differ. In 15 cases, a search twice as hard from another seed moved 90 solution energies by a mean of 0.24 eV (31% of their mean size): 22 down and 14 up by over 0.1 eV, and at worst by 2.0. It moved 88 barriers by a mean of 0.29 eV (22% of their mean size): 22 down and 24 up by over 0.1 eV, and at worst by 2.5. It moved those 15 cases' mean barriers by a mean of 0.16 eV (12% of their mean size). Going from the one k-point to the mesh moved 1309 barriers of voids and vacancies by a mean of 0.05 eV (5% of their mean size), and a 3×3×3 mesh then moved 16 voids' barriers by a mean of 0.02 eV (1% of their mean size). VASP's r²SCAN, on the same structures, differed from 23 barriers by a mean of 0.005 eV (0.5% of their mean size). The test of a top's order left 13 voids' barriers unchanged, 12 of them in metallic glasses. Three more, in trial cells of nitrides, gave no comparison, as the repeat found a lower start. No larger cell was tried.", "the_host": {"cells": "3 periodic cells with no surface, chosen from four or five for a low energy and no strong Bragg peak, though so small a cell can be partly ordered or demixed. Learned potentials quenched them from the melt (NEP89, under 1 GPa, at about 200 K/ps; PET-MAD-S 1.6 at about 300 K/ps), with springs to keep hot anions from pairing. The learned PET-MAD-S 1.6 annealed each briefly and kept whichever of 650 or more local disturbances, swaps of unlike atoms among them, lowered it, and r²SCAN relaxed it to about zero stress. Such a glass can still settle further, and a deposited film can be more porous, less pure or crystalline.", "atoms_in_a_cell": {"N": 20, "Ta": 80}, "in_r²SCAN_without_spin": {"density_g_cm3": 15.5, "one_cell's_rough_bulk_modulus_GPa": 220, "states_at_the_Fermi_level_per_eV_and_atom": 0.56, "mean_Bader_charges_e": {"N": -1.79, "Ta": 0.45}}}, "over_the_voids": {"solution_energy_eV": {"count": 6, "r²SCAN's_range": [-2.05], "r²SCAN's_standard_error": 0.28, "methods'_agreement_beyond_0.05_eV": {"on_each_member's_sign": {"agree": 6, "disagree": 0}, "on_each_pair's_order": {"agree": 13, "disagree": 0, "too_close_to_tell": 2}}}, "barrier_eV": {"count": 6, "r²SCAN's_range": [1.84], "r²SCAN's_standard_error": 0.21, "methods'_agreement_beyond_0.05_eV": {"on_each_member's_sign": {"agree": 6, "disagree": 0}, "on_each_pair's_order": {"agree": 13, "disagree": 0, "too_close_to_tell": 2}}}, "top_over_the_element_eV": {"count": 6, "r²SCAN's_range": [0.28], "r²SCAN's_standard_error": 0.35, "methods'_agreement_beyond_0.05_eV": {"on_each_member's_sign": {"agree": 6, "disagree": 0}, "on_each_pair's_order": {"agree": 14, "disagree": 1}}}}, "voids": [{"cell": 1, "solution_energy_eV": {"r²SCAN": -1.95, "PBEsol": -1.93, "RPBE": -1.83}, "barrier_eV": {"r²SCAN": 2.66, "PBEsol": 2.76, "RPBE": 2.6}, "top_over_the_element_eV": {"r²SCAN": 0.71, "PBEsol": 0.83, "RPBE": 0.77}, "end_over_start_eV": {"r²SCAN": 1.91, "PBEsol": 1.99, "RPBE": 1.84}, "log10_of_the_hop's_rate_per_s": {"100 °C": {"r²SCAN": -23.0, "PBEsol": -24.4, "RPBE": -22.2, "spread": 2.2}, "400 °C": {"r²SCAN": -6.8, "PBEsol": -7.5, "RPBE": -6.3, "spread": 1.2}}, "in_r²SCAN": {"start's_distance_from_the_void_Å": 0.8, "at_the_start": {"neighbours": {"Ta": {"count": 11, "shortest_Å": 2.55, "mean_Å": 2.9}}, "charge_e": -1.55, "volume_Å³": 20.0, "moment_μB": 0.0}, "host_atoms_displaced_over_1_Å_at_the_start": {"N": 2}, "rise_in_the_cell's_pressure_on_insertion_GPa": 1.42, "estimated_change_at_a_relaxed_volume_eV": {"solution_energy": -0.04, "barrier": -0.08}, "at_the_top": {"neighbours": {"Ta": {"count": 10, "shortest_Å": 2.37, "mean_Å": 2.91}}, "charge_e": -1.46, "volume_Å³": 20.6, "moment_μB": 0.0}, "moving_most_across_the_top": "the guest", "at_the_end": {"neighbours": {"Ta": {"count": 10, "shortest_Å": 2.44, "mean_Å": 2.84}}, "charge_e": -1.64, "volume_Å³": 20.6, "moment_μB": 0.0}, "jump_Å": 2.92, "neighbours_left_behind": 6, "other_atoms_that_moved_over_1_Å": ["N 2.5"], "band": [[0.0, 0.0], [0.1, 0.91], [0.1, 1.84], [0.1, 1.95], [0.1, 0.67], [0.1, -0.01], [0.4, 0.48], [1.1, 2.16], [1.9, 2.68], [2.5, 2.17], [2.9, 1.87]], "other_bands'_tops_eV": ["3.71", "3.16 (to no well)", "2.88 (unfinished)", "3.78 (unfinished)", "4.04 (unfinished)"], "moved_with_spin": false, "rise_in_the_cell's_pressure_from_start_to_top_GPa": 0.99}}, {"cell": 1, "solution_energy_eV": {"r²SCAN": -1.94, "PBEsol": -1.82, "RPBE": -1.78}, "barrier_eV": {"PBEsol": 2.72, "RPBE": 2.75}, "top_over_the_element_eV": {"PBEsol": 0.89, "RPBE": 0.97}, "end_over_start_eV": {"PBEsol": 1.71, "RPBE": 1.85}, "log10_of_the_hop's_rate_per_s": {"100 °C": {"r²SCAN": -26.8, "PBEsol": -23.8, "RPBE": -24.2, "spread": 3.0}, "400 °C": {"r²SCAN": -8.9, "PBEsol": -7.2, "RPBE": -7.4, "spread": 1.7}}, "in_r²SCAN": {"start's_distance_from_the_void_Å": 0.8, "at_the_start": {"neighbours": {"Ta": {"count": 11, "shortest_Å": 2.59, "mean_Å": 2.93}}, "charge_e": -1.45, "volume_Å³": 20.3, "moment_μB": 0.0}, "host_atoms_displaced_over_1_Å_at_the_start": {"N": 3, "Ta": 2}, "rise_in_the_cell's_pressure_on_insertion_GPa": 0.89, "estimated_change_at_a_relaxed_volume_eV": {"solution_energy": -0.02, "barrier": -0.04}, "at_the_top": {"neighbours": {"Ta": {"count": 11, "shortest_Å": 2.48, "mean_Å": 2.87}}, "charge_e": -1.5, "volume_Å³": 19.6, "moment_μB": 0.0}, "moving_most_across_the_top": "Ta, 2.5 Å from the guest", "at_the_end": {"neighbours": {"Ta": {"count": 11, "shortest_Å": 2.48, "mean_Å": 2.91}}, "charge_e": -1.51, "volume_Å³": 20.5, "moment_μB": 0.0}, "jump_Å": 3.58, "neighbours_left_behind": 7, "other_atoms_that_moved_over_1_Å": ["Ta 2.0", "N 1.5", "Ta 1.3"], "band": [[0.0, 0.0], [0.0, 0.41], [0.0, 0.2], [0.7, 0.85], [1.6, 1.85], [2.3, 2.41], [2.8, 2.6], [3.2, 3.06], [3.5, 2.73], [3.5, 2.06], [3.6, 1.93]], "other_bands'_tops_eV": ["3.94", "3.28 (to no well)", "3.56 (unfinished)", "3.66 (unfinished)", "4.56 (unfinished)"], "moved_with_spin": false, "rise_in_the_cell's_pressure_from_start_to_top_GPa": 0.72}}, {"cell": 2, "end_over_start_eV": {"PBEsol": -0.64, "RPBE": -0.55}, "log10_of_the_hop's_rate_per_s": {"100 °C": {"r²SCAN": -28.9, "PBEsol": -28.1, "RPBE": -25.6, "spread": 3.3}, "400 °C": {"r²SCAN": -10.0, "PBEsol": -9.6, "RPBE": -8.2, "spread": 1.8}}, "in_r²SCAN": {"start's_distance_from_the_void_Å": 1.0, "at_the_start": {"neighbours": {"N": {"count": 1, "shortest_Å": 2.34, "mean_Å": 2.34}, "Ta": {"count": 10, "shortest_Å": 2.49, "mean_Å": 2.88}}, "charge_e": -1.26, "volume_Å³": 19.5, "moment_μB": 0.0}, "host_atoms_displaced_over_1_Å_at_the_start": {"N": 1}, "rise_in_the_cell's_pressure_on_insertion_GPa": 1.85, "estimated_change_at_a_relaxed_volume_eV": {"solution_energy": -0.08, "barrier": -0.22}, "at_the_top": {"neighbours": {"Ta": {"count": 9, "shortest_Å": 2.33, "mean_Å": 2.92}}, "charge_e": -1.34, "volume_Å³": 21.7, "moment_μB": 0.0, "atoms_near": "Ta 1.37 -0.59 1.79; Ta -1.20 0.54 -1.95; Ta -1.44 -0.60 2.16; Ta -1.26 2.52 0.48; Ta 1.75 0.38 -2.43; N 2.30 -1.50 -1.46; Ta -2.42 -1.80 -0.81; N -0.03 -0.82 -3.08; Ta -0.47 -3.16 0.58; Ta 0.58 -2.48 -2.09; Ta 3.41 -0.35 -0.15; N 0.16 -0.36 3.48; N 0.18 1.64 -3.13"}, "moving_most_across_the_top": "the guest", "at_the_end": {"neighbours": {"Ta": {"count": 11, "shortest_Å": 2.57, "mean_Å": 2.92}}, "charge_e": -1.67, "volume_Å³": 21.2, "moment_μB": 0.0}, "jump_Å": 2.67, "neighbours_left_behind": 6, "other_atoms_that_moved_over_1_Å": ["Ta 2.3"], "band": [[0.0, 0.0], [0.0, 0.21], [0.2, 1.32], [0.6, 2.4], [0.8, 2.77], [1.4, 3.17], [1.9, 2.16], [2.5, 0.13], [2.7, -0.39], [2.7, -0.65]], "other_bands'_tops_eV": ["4.31", "3.03 (to no well)", "3.30 (to no well)", "3.98 (unfinished)", "5.27 (unfinished)"], "moved_with_spin": false, "rise_in_the_cell's_pressure_from_start_to_top_GPa": 1.75}}, {"cell": 2, "solution_energy_eV": {"r²SCAN": -2.05, "PBEsol": -1.92, "RPBE": -1.89}, "barrier_eV": {"r²SCAN": 3.0, "PBEsol": 2.89, "RPBE": 2.76}, "top_over_the_element_eV": {"r²SCAN": 0.95, "PBEsol": 0.97, "RPBE": 0.88}, "end_over_start_eV": {"r²SCAN": 2.59, "PBEsol": 2.52, "RPBE": 2.39}, "log10_of_the_hop's_rate_per_s": {"100 °C": {"r²SCAN": -27.6, "PBEsol": -26.2, "RPBE": -24.4, "spread": 3.2}, "400 °C": {"r²SCAN": -9.3, "PBEsol": -8.5, "RPBE": -7.6, "spread": 1.7}}, "in_r²SCAN": {"start's_distance_from_the_void_Å": 0.4, "at_the_start": {"neighbours": {"Ta": {"count": 11, "shortest_Å": 2.49, "mean_Å": 2.85}}, "charge_e": -1.73, "volume_Å³": 19.6, "moment_μB": 0.0}, "host_atoms_displaced_over_1_Å_at_the_start": {}, "rise_in_the_cell's_pressure_on_insertion_GPa": 1.5, "estimated_change_at_a_relaxed_volume_eV": {"solution_energy": -0.05, "barrier": -0.09}, "at_the_top": {"neighbours": {"Ta": {"count": 8, "shortest_Å": 2.46, "mean_Å": 2.73}}, "charge_e": -1.48, "volume_Å³": 20.4, "moment_μB": 0.0}, "moving_most_across_the_top": "the guest", "at_the_end": {"neighbours": {"Ta": {"count": 9, "shortest_Å": 2.42, "mean_Å": 2.76}}, "charge_e": -1.65, "volume_Å³": 20.6, "moment_μB": 0.0}, "jump_Å": 3.03, "neighbours_left_behind": 7, "other_atoms_that_moved_over_1_Å": ["Ta 2.1", "Ta 1.8"], "band": [[0.0, 0.0], [0.3, 0.75], [0.6, 1.43], [1.1, 2.1], [2.0, 3.14], [2.5, 3.01], [3.0, 2.71]], "other_bands'_tops_eV": ["3.14", "3.47 (unfinished)", "3.48 (unfinished)", "3.59 (unfinished)", "3.73 (unfinished)"], "moved_with_spin": false, "rise_in_the_cell's_pressure_from_start_to_top_GPa": 0.97}}, {"cell": 3, "solution_energy_eV": {"r²SCAN": -1.57, "PBEsol": -1.44, "RPBE": -1.42}, "barrier_eV": {"r²SCAN": 1.84, "PBEsol": 1.8, "RPBE": 1.78}, "top_over_the_element_eV": {"r²SCAN": 0.28, "PBEsol": 0.36, "RPBE": 0.36}, "end_over_start_eV": {"r²SCAN": 1.26, "PBEsol": 1.22, "RPBE": 1.18}, "log10_of_the_hop's_rate_per_s": {"100 °C": {"r²SCAN": -12.0, "PBEsol": -11.4, "RPBE": -11.2, "spread": 0.8}, "400 °C": {"r²SCAN": -0.7, "PBEsol": -0.3, "RPBE": -0.2, "spread": 0.5}}, "in_r²SCAN": {"start's_distance_from_the_void_Å": 0.3, "at_the_start": {"neighbours": {"Ta": {"count": 10, "shortest_Å": 2.5, "mean_Å": 2.77}}, "charge_e": -1.66, "volume_Å³": 18.9, "moment_μB": 0.0}, "host_atoms_displaced_over_1_Å_at_the_start": {}, "rise_in_the_cell's_pressure_on_insertion_GPa": 1.66, "estimated_change_at_a_relaxed_volume_eV": {"solution_energy": -0.06, "barrier": 0.0}, "at_the_top": {"neighbours": {"Ta": {"count": 10, "shortest_Å": 2.5, "mean_Å": 2.94}}, "charge_e": -1.42, "volume_Å³": 20.9, "moment_μB": 0.0}, "moving_most_across_the_top": "the guest", "at_the_end": {"neighbours": {"Ta": {"count": 10, "shortest_Å": 2.51, "mean_Å": 2.82}}, "charge_e": -1.78, "volume_Å³": 21.0, "moment_μB": 0.0}, "jump_Å": 2.68, "neighbours_left_behind": 5, "other_atoms_that_moved_over_1_Å": ["Ta 2.1", "Ta 1.6"], "band": [[0.0, 0.0], [0.2, 0.52], [0.4, 0.95], [0.6, 1.05], [0.6, 1.01], [1.2, 1.41], [1.8, 1.91], [2.4, 1.65], [2.6, 1.49], [2.7, 1.2]], "other_bands'_tops_eV": ["1.91", "2.70", "2.59 (unfinished)", "2.75 (unfinished)"], "moved_with_spin": false, "rise_in_the_cell's_pressure_from_start_to_top_GPa": 0.06}}, {"cell": 3, "took_the_site_of_a_host_atom": "Ta", "solution_energy_eV": {"r²SCAN": -1.01, "PBEsol": -0.86, "RPBE": -0.86}, "barrier_eV": {"r²SCAN": 2.1, "PBEsol": 2.06, "RPBE": 2.02}, "top_over_the_element_eV": {"r²SCAN": 1.08, "PBEsol": 1.2, "RPBE": 1.16}, "end_over_start_eV": {"PBEsol": 2.01, "RPBE": 1.96}, "log10_of_the_hop's_rate_per_s": {"100 °C": {"r²SCAN": -15.4, "PBEsol": -14.9, "RPBE": -14.4, "spread": 1.0}, "400 °C": {"r²SCAN": -2.6, "PBEsol": -2.2, "RPBE": -2.0, "spread": 0.6}}, "in_r²SCAN": {"start's_distance_from_the_void_Å": 2.6, "at_the_start": {"neighbours": {"Ta": {"count": 9, "shortest_Å": 2.52, "mean_Å": 2.79}}, "charge_e": null, "moment_μB": 0.0}, "host_atoms_displaced_over_1_Å_at_the_start": {"Ta": 3}, "rise_in_the_cell's_pressure_on_insertion_GPa": 1.7, "estimated_change_at_a_relaxed_volume_eV": {"solution_energy": -0.06, "barrier": -0.07}, "at_the_top": {"neighbours": {"N": {"count": 1, "shortest_Å": 2.07, "mean_Å": 2.07}, "Ta": {"count": 10, "shortest_Å": 2.47, "mean_Å": 2.93}}, "charge_e": -1.15, "volume_Å³": 19.1, "moment_μB": 0.0}, "moving_most_across_the_top": "the guest", "at_the_end": {"neighbours": {"N": {"count": 1, "shortest_Å": 2.09, "mean_Å": 2.09}, "Ta": {"count": 9, "shortest_Å": 2.49, "mean_Å": 2.81}}, "charge_e": -1.23, "volume_Å³": 19.1, "moment_μB": 0.0}, "jump_Å": 2.09, "neighbours_left_behind": 4, "other_atoms_that_moved_over_1_Å": ["Ta 1.1", "Ta 1.0"], "band": [[0.0, 0.0], [0.2, 0.2], [0.6, 0.85], [1.3, 1.66], [1.8, 1.84], [2.0, 2.1], [2.1, 2.21], [2.1, 2.19], [2.1, 2.26], [2.1, 2.21]], "other_bands'_tops_eV": ["2.36", "2.65 (unfinished)", "2.66 (unfinished)", "2.68 (unfinished)", "3.00 (unfinished)"], "proposed_paths_that_gave_no_band": 1, "moved_with_spin": false, "rise_in_the_cell's_pressure_from_start_to_top_GPa": 0.75}}], "run_times": ["a search for paths on the learned potential PET-MAD-S 1.6 (101 atoms): 4,070 s on 16 vCPUs (AMD EPYC).", "r²SCAN relaxations and elastic bands in our DFT code, for a guest in a void, 6 runs (101 atoms): 1,379 to 5,032 s each on 16 vCPUs (AMD EPYC, Intel Xeon).", "searches for saddles and their ends with a learned potential, and not DFT, 9 runs (101 atoms): 15 to 124 s each on one shared H100.", "r²SCAN relaxations and elastic bands in our DFT code, for a guest in a void, 6 runs (101 atoms): 88 to 139 s each on one H200.", "searches for lower electronic states, and single points in r²SCAN, PBEsol and RPBE, in our DFT code, 6 runs (100 to 101 atoms): 51 to 161 s each on one H200.", "r²SCAN relaxations and elastic bands in our DFT code, for a guest in a void, 7 runs (101 atoms): 21 to 127 s each on one H100.", "a search for paths on the learned potential PET-MAD-S 1.6, 2 runs (101 atoms): 1,195 to 2,075 s each on 4 vCPUs (AMD EPYC 9755, Intel Xeon).", "searches for lower electronic states, and single points in r²SCAN, PBEsol and RPBE, in our DFT code, 3 runs (100 to 101 atoms): 65 to 169 s each on one H100.", "r²SCAN relaxation of an element's crystal in our DFT code (1 atoms): 9 s on 8 vCPUs (AMD EPYC).", "PBEsol relaxation of an element's crystal in our DFT code (1 atoms): 7 s on 8 vCPUs (AMD EPYC).", "RPBE relaxation of an element's crystal in our DFT code (1 atoms): 9 s on 8 vCPUs (AMD EPYC)."]}